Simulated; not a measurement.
{"formula": "Ca2Ni4SbAs3", "space_group": "P-4m2", "property": "plasma frequency and Fermi velocity", "method": {"name": "r²SCAN", "program": "The DFT code and BoltzTraP2 26.3.1", "known_error": "In our tests on 28 metals, its plasma frequencies missed the measured ones by 13% in the median and were mostly too high, most of all in the magnets Fe and FeSn, at 1.7 and 2.6 times the measured."}, "notes": ["BoltzTraP2 interpolated the bands from 312 irreducible k-points. The sums over the Fermi surface are at 300 K, without spin–orbit coupling. The plasma frequency is Drude's, unscreened. All electrons are taken to have one mean free path λ, which isn't calculated. Correlations that make electrons heavier are left out."], "values": {"plasma_frequency_eV": 3.74, "rms_fermi_velocity_1e5_m_per_s": 4.02, "resistivity_times_mean_free_path_1e-16_ohm_m2": 15.4, "lowest_plasma_frequency_eV": 3.25, "highest_plasma_frequency_eV": 3.96, "resistivity_times_mean_free_path_along_best_axis_1e-16_ohm_m2": 13.6, "resistivity_times_mean_free_path_along_worst_axis_1e-16_ohm_m2": 21.1}, "structure": {"cell": {"a": 4.178, "c": 9.766}, "sites": [["Ca", "2g", 0, 0.5, 0.2349], ["Ni", "1a", 0, 0, 0], ["Ni", "1b", 0.5, 0.5, 0], ["Ni", "2g", 0, 0.5, 0.6359], ["Sb", "1c", 0.5, 0.5, 0.5], ["As", "1d", 0, 0, 0.5], ["As", "2g", 0, 0.5, 0.8749]], "relaxed_in": "r²SCAN", "starting_structure": "a calculated one from the Alexandria database"}, "ground_state": {"method": "r²SCAN", "program": "dft", "energy_above_hull_meV_per_atom": 52, "magnetic_order": "none"}, "notes_on_the_results": {"notes": ["The plasma frequency is 3.96 eV in the ab plane and 3.25 along c, with a root mean square of 3.74. On their own k-mesh, these sums have 0.56 states per eV and atom at the Fermi level.", "The resistivity times λ is 13.6 × 10⁻¹⁶ Ω m² in the ab plane and 21.1 along c, with a harmonic mean of 15.4."]}, "run_times": {"this_property": ["r²SCAN single point with band energies (10 atoms, 256 k-points, bands at 56 k-points): 28 s on 4 vCPUs (AMD EPYC).", "r²SCAN single point with band energies, 4 runs (10 atoms, 256 k-points): from 14 s (bands at 126 k-points) to 32 s (bands at 320 k-points) on 16 vCPUs (AMD EPYC), summing to 98 s.", "BoltzTraP2, band interpolation and Boltzmann transport, 3 runs (10 atoms): from 3 s (5 bands, 56 irreducible k-points) to 6 s (6 bands, 312 irreducible k-points) on 4 vCPUs (AMD EPYC), summing to 13 s.", "Together these used 29 vCPU-minutes."]}}